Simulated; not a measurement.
{"material": "amorphous SiO₂/largely crystalline HfO₂ with an oxide layer of 50% Ag and 50% Sn", "family": "dipole layers between amorphous silica and largely crystalline hafnia", "design": {"dopant": "Ag", "codopant": "Sn", "share": 50}, "added_cations_1e14_per_cm2": {"Ag": 3.63, "Sn": 3.63}, "method": "Learned potentials made this structure. NEP89 quenched the two films, and PET-MAD relaxed them, and then, with every mass set to 25 u, melted the middle of the stack at 5000 K, held it at 3200 K for 4.5 ps, cooled it to 1400 K in 9 ps and then to 100 K, and relaxed it. r²SCAN at 500 eV (PAW, Γ point, dipole correction) then relaxed it for up to 12 steps, towards 0.12 eV/Å. Atoms tagged 0 stayed where the potentials put them, and those tagged 2 moved as one body. The undoped stacks' and crystalline oxides' values were calculated beforehand in the DFT code, with the same PAW files. A threshold shift is the vacuum step of a blank, which is the same stack with a layer of HfO₂, less this stack's.", "check_against_measurements": "This method missed its check: for six elements, differences between mean shifts were 0.32 V off, where 0.25 was allowed and predicting no change gives 0.44. That supports a large change's direction, and not its size. The other quantities are unchecked. No measured shift was compared for Ag. No measured shift was compared for Sn.", "limits": "There is no silicon channel, gate metal or fixed charge, and the layer was put at the interface by hand. The potentials have no explicit long-range electrostatics. PET-MAD's energies favour large dipoles more than r²SCAN's do, so it probably exaggerates differences between layers. The slab's free faces can set its gap. The melt's height is fixed by an assumed volume for each oxide, which the added thickness mostly repeats.", "note": "This is one small glass. Its step scatters from glass to glass by 0.6 to 1.2 V, depending on the layer, so only the mean of many is a prediction. A state's shares are as the DFT code divides it among the atoms, and another division would give other shares.", "zero_of_the_shifts": "The blank only adds HfO₂ to HfO₂, which should shift nothing, yet its vacuum step lies 0.26 ± 0.05 V from that of the stack with no layer, for an unknown cause. So the zero of these shifts is unsure by about that much, and those from the blank were mostly more negative than the measured ones.", "threshold_shift_of_all_cells_V": {"mean": -0.548, "standard_error": 0.089, "cells": 108, "mean_from_the_stack_with_no_layer": -0.274}, "r2SCAN": {"vacuum_step_hafnia_less_silica_eV": -1.223, "slab_gap_eV": 2.513, "highest_filled_state_shares": {"Si": 0.0, "O": 0.45, "Hf": 0.03, "Sn": 0.01, "Ag": 0.52}, "lowest_empty_state_shares": {"Si": 0.02, "O": 0.53, "Hf": 0.06, "Sn": 0.15, "Ag": 0.24}, "threshold_shift_V": -0.304, "largest_force_left_eV_per_angstrom": 0.081, "dopants": {"Ag": {"effective_coordination_number": 3.15, "oxygen_bond_angstrom": 2.313, "share_of_its_oxygens_on_Si": 0.33, "share_of_its_oxygens_on_Hf": 0.58}, "Sn": {"effective_coordination_number": 5.11, "oxygen_bond_angstrom": 2.032, "share_of_its_oxygens_on_Si": 0.19, "share_of_its_oxygens_on_Hf": 0.76}}, "Si_O_Si_bridges": 46, "oxygens_on_one_Si": 4, "O_O_bonds": 0}, "structure_from_the_learned_potentials": {"cell_angstrom": [10.5, 10.5, 29.0], "elements": "Si O O O O O O O O O Si O Si O O Si Si Si O O O O Si O O O O O Si O O Si O O O Si Si O O O O O O O O Si O Si O O Si Si Si O Si Si Si Si O O Si O O Si O O O Si O O Si O O O Hf Hf Hf O O Hf Hf O O O O Hf O O O Hf O O Hf O O O Hf O O Hf Hf Hf O Hf O O O O Hf O Hf O O O Hf Hf O O O O Hf O Hf O Hf O O O O Hf O O O O O O O Hf O O O O Hf Hf Sn Ag Sn Sn Ag O O O O O O Ag Ag O Sn O O O", "tags": "101111111000101100001001001001001111110001001000101111111000110011000111211211111111222211121212121221211221222221112122212122121222112111211222111111111111111111", "positions_angstrom": [[6.6, 4.22, 11.686], [1.604, 3.578, 8.747], [9.118, 1.506, 9.83], [0.527, 3.006, 10.995], [7.638, 5.392, 12.12], [8.13, 9.569, 9.788], [7.492, 0.119, 12.009], [6.016, 4.624, 10.22], [5.637, 9.233, 10.601], [5.848, 6.997, 9.11], [1.526, 3.075, 7.214], [8.261, 9.441, 5.483], [7.28, 1.479, 12.827], [1.726, 1.472, 7.149], [9.866, 6.816, 12.019], [0.454, 8.045, 12.007], [8.939, 3.014, 6.129], [4.393, 4.19, 7.156], [9.164, 0.213, 7.606], [5.529, 4.785, 6.098], [4.33, 0.818, 11.021], [5.599, 0.946, 6.311], [9.341, 0.075, 5.988], [0.057, 8.957, 13.264], [7.541, 5.536, 7.667], [2.897, 3.779, 6.55], [3.388, 2.301, 13.052], [0.413, 10.182, 5.726], [8.28, 0.438, 8.926], [1.938, 7.429, 12.253], [4.138, 5.215, 8.389], [7.196, 8.347, 6.115], [1.513, 5.432, 10.636], [7.54, 8.007, 11.867], [1.098, 0.656, 9.956], [10.456, 1.498, 10.772], [1.472, 9.617, 9.607], [5.26, 4.111, 12.597], [1.435, 9.415, 7.966], [3.192, 10.084, 6.078], [8.231, 4.339, 5.426], [8.329, 1.47, 14.094], [5.116, 2.912, 7.852], [6.744, 0.899, 8.641], [8.398, 6.618, 9.836], [7.1, 5.345, 6.108], [7.702, 2.66, 7.153], [7.386, 6.855, 8.611], [2.969, 9.277, 10.142], [7.171, 6.848, 5.427], [1.69, 3.86, 10.292], [4.958, 5.758, 9.671], [4.297, 0.986, 12.668], [7.388, 2.812, 11.885], [4.388, 10.032, 9.96], [8.372, 6.677, 11.449], [7.174, 9.362, 11.075], [1.708, 10.411, 6.71], [7.702, 8.119, 7.644], [9.097, 1.572, 5.337], [3.707, 3.719, 12.352], [2.848, 5.003, 12.886], [4.488, 10.1, 8.307], [6.295, 1.896, 7.45], [0.472, 8.69, 10.497], [10.166, 0.924, 12.215], [5.653, 8.899, 6.133], [4.717, 10.113, 6.698], [10.487, 3.394, 6.64], [3.217, 3.522, 10.806], [2.583, 6.101, 11.664], [3.994, 6.305, 10.861], [4.551, 5.954, 23.663], [0.976, 6.011, 20.121], [10.236, 2.512, 18.375], [5.99, 9.457, 22.136], [2.54, 0.681, 16.263], [3.8, 3.736, 18.813], [0.449, 6.216, 15.882], [7.705, 0.637, 19.467], [2.167, 7.712, 19.578], [8.781, 2.514, 19.767], [6.213, 2.431, 19.888], [6.566, 8.784, 14.588], [2.109, 5.956, 23.611], [0.74, 2.456, 22.131], [9.802, 9.456, 23.662], [4.875, 0.707, 21.845], [0.767, 7.479, 18.1], [4.82, 9.411, 18.382], [1.351, 1.243, 17.819], [10.124, 7.706, 21.848], [4.735, 5.865, 18.257], [4.876, 7.705, 21.849], [8.785, 7.609, 17.422], [10.125, 4.207, 21.847], [10.055, 9.291, 17.562], [2.109, 2.457, 23.604], [6.259, 5.849, 19.968], [8.656, 4.205, 23.24], [5.993, 2.456, 22.141], [7.482, 4.172, 19.423], [9.802, 5.956, 23.662], [7.583, 7.604, 19.326], [5.987, 7.611, 18.064], [4.875, 4.205, 21.848], [2.151, 0.704, 21.649], [3.248, 7.611, 14.732], [0.741, 5.957, 22.136], [2.11, 9.46, 23.609], [3.403, 4.204, 23.237], [7.36, 2.459, 23.618], [7.403, 4.202, 21.656], [3.451, 9.36, 19.892], [2.145, 4.41, 19.607], [2.141, 7.27, 16.314], [7.403, 0.712, 21.656], [3.864, 0.822, 18.535], [7.402, 7.706, 21.655], [4.55, 9.455, 23.66], [3.403, 0.704, 23.234], [1.141, 2.457, 20.006], [5.99, 5.955, 22.138], [6.381, 0.755, 17.888], [3.404, 7.704, 23.238], [7.36, 9.46, 23.609], [6.245, 9.507, 19.932], [2.153, 4.208, 21.65], [0.912, 9.525, 19.843], [8.655, 7.706, 23.238], [9.804, 2.455, 23.66], [10.124, 0.706, 21.844], [8.885, 3.934, 17.517], [1.496, 9.347, 16.617], [4.551, 2.454, 23.663], [3.376, 5.667, 16.797], [3.724, 10.213, 13.457], [2.203, 0.55, 19.609], [7.36, 5.957, 23.611], [6.131, 4.224, 17.834], [4.252, 9.89, 16.357], [2.153, 7.706, 21.654], [0.74, 9.456, 22.135], [8.656, 0.706, 23.239], [4.669, 8.908, 14.643], [2.986, 4.017, 15.402], [9.986, 5.862, 17.622], [5.057, 2.409, 18.01], [8.349, 2.79, 15.799], [1.22, 1.158, 14.885], [9.437, 9.806, 15.682], [5.745, 1.362, 13.331], [3.464, 7.839, 17.936], [0.822, 4.295, 18.083], [3.946, 2.187, 16.296], [7.163, 10.491, 15.964], [8.612, 7.746, 14.718], [3.448, 6.06, 19.758], [10.178, 0.254, 14.061], [8.736, 5.844, 19.287], [9.268, 0.759, 17.983], [8.702, 9.301, 19.335]]}, "structure_after_r2SCAN": {"cell_angstrom": [10.5, 10.5, 29.0], "elements": "Si O O O O O O O O O Si O Si O O Si Si Si O O O O Si O O O O O Si O O Si O O O Si Si O O O O O O O O Si O Si O O Si Si Si O Si Si Si Si O O Si O O Si O O O Si O O Si O O O Hf Hf Hf O O Hf Hf O O O O Hf O O O Hf O O Hf O O O Hf O O Hf Hf Hf O Hf O O O O Hf O Hf O O O Hf Hf O O O O Hf O Hf O Hf O O O O Hf O O O O O O O Hf O O O O Hf Hf Sn Ag Sn Sn Ag O O O O O O Ag Ag O Sn O O O", "tags": "101111111000101100001001001001001111110001001000101111111000110011000111211211111111222211121212121221211221222221112122212122121222112111211222111111111111111111", "positions_angstrom": [[6.544, 4.227, 11.663], [1.604, 3.578, 8.747], [9.104, 1.554, 9.772], [0.525, 3.0, 11.004], [7.619, 5.364, 12.104], [8.113, 9.586, 9.813], [7.421, 0.076, 12.055], [5.967, 4.642, 10.209], [5.589, 9.239, 10.603], [5.848, 6.997, 9.11], [1.526, 3.075, 7.214], [8.261, 9.441, 5.483], [7.136, 1.482, 12.763], [1.726, 1.472, 7.149], [9.836, 6.83, 12.016], [0.403, 8.075, 11.996], [8.939, 3.014, 6.129], [4.393, 4.19, 7.156], [9.164, 0.213, 7.606], [5.529, 4.785, 6.098], [4.29, 0.881, 10.921], [5.599, 0.946, 6.311], [9.341, 0.075, 5.988], [0.023, 8.991, 13.254], [7.541, 5.536, 7.667], [2.897, 3.779, 6.55], [3.297, 2.334, 12.988], [0.413, 10.182, 5.726], [8.28, 0.438, 8.926], [1.894, 7.461, 12.2], [4.138, 5.215, 8.389], [7.196, 8.347, 6.115], [1.466, 5.444, 10.605], [7.492, 7.983, 11.848], [1.072, 0.667, 9.948], [10.418, 1.512, 10.741], [1.443, 9.626, 9.605], [5.219, 4.152, 12.605], [1.435, 9.415, 7.966], [3.192, 10.084, 6.078], [8.231, 4.339, 5.426], [8.172, 1.568, 14.019], [5.116, 2.912, 7.852], [6.744, 0.899, 8.641], [8.394, 6.61, 9.834], [7.1, 5.345, 6.108], [7.702, 2.66, 7.153], [7.386, 6.855, 8.611], [2.938, 9.287, 10.138], [7.171, 6.848, 5.427], [1.669, 3.869, 10.288], [4.929, 5.783, 9.666], [4.168, 1.009, 12.564], [7.253, 2.777, 11.779], [4.354, 10.042, 9.944], [8.348, 6.664, 11.448], [7.123, 9.35, 11.074], [1.708, 10.411, 6.71], [7.702, 8.119, 7.644], [9.097, 1.572, 5.337], [3.667, 3.76, 12.341], [2.801, 5.048, 12.857], [4.488, 10.1, 8.307], [6.295, 1.896, 7.45], [0.422, 8.709, 10.479], [10.016, 0.905, 12.134], [5.653, 8.899, 6.133], [4.717, 10.113, 6.698], [10.487, 3.394, 6.64], [3.207, 3.58, 10.786], [2.532, 6.131, 11.62], [3.951, 6.348, 10.832], [3.914, 6.123, 23.466], [0.364, 6.172, 19.919], [9.637, 2.678, 18.189], [5.353, 9.626, 21.939], [2.108, 0.828, 16.176], [3.212, 3.868, 18.665], [-0.225, 6.463, 15.686], [7.119, 0.807, 19.291], [1.596, 7.864, 19.393], [8.166, 2.69, 19.569], [5.596, 2.598, 19.706], [6.203, 8.729, 14.532], [1.472, 6.125, 23.414], [0.102, 2.625, 21.934], [9.165, 9.625, 23.465], [4.238, 0.876, 21.648], [0.216, 7.608, 17.916], [4.235, 9.551, 18.219], [0.787, 1.459, 17.626], [9.487, 7.875, 21.651], [4.129, 6.033, 18.095], [4.239, 7.874, 21.652], [8.229, 7.8, 17.356], [9.488, 4.376, 21.65], [9.532, 9.449, 17.496], [1.472, 2.625, 23.407], [5.632, 6.018, 19.782], [8.018, 4.374, 23.043], [5.356, 2.625, 21.944], [6.874, 4.352, 19.24], [9.165, 6.124, 23.465], [6.986, 7.78, 19.163], [5.41, 7.769, 17.883], [4.238, 4.374, 21.651], [1.514, 0.873, 21.452], [2.848, 7.717, 14.696], [0.103, 6.126, 21.939], [1.472, 9.629, 23.412], [2.766, 4.372, 23.04], [6.723, 2.628, 23.421], [6.766, 4.37, 21.458], [2.83, 9.534, 19.709], [1.543, 4.57, 19.409], [1.566, 7.436, 16.14], [6.766, 0.88, 21.459], [3.266, 0.968, 18.314], [6.765, 7.875, 21.458], [3.913, 9.624, 23.463], [2.766, 0.873, 23.037], [0.515, 2.629, 19.816], [5.352, 6.124, 21.941], [5.84, 0.939, 17.702], [2.767, 7.873, 23.041], [6.723, 9.628, 23.412], [5.636, 9.674, 19.747], [1.516, 4.376, 21.453], [0.291, 9.704, 19.586], [8.017, 7.874, 23.042], [9.166, 2.623, 23.463], [9.487, 0.874, 21.647], [8.274, 4.13, 17.351], [1.05, 9.52, 16.566], [3.914, 2.622, 23.466], [2.65, 5.785, 16.725], [3.536, 10.203, 13.226], [1.597, 0.724, 19.408], [6.723, 6.126, 23.414], [5.528, 4.409, 17.654], [3.813, 10.025, 16.19], [1.515, 7.874, 21.457], [0.103, 9.625, 21.938], [8.018, 0.874, 23.042], [4.314, 8.953, 14.554], [2.405, 4.122, 15.299], [9.396, 6.025, 17.472], [4.505, 2.575, 17.847], [7.956, 2.952, 15.618], [0.911, 1.281, 14.714], [9.05, 9.876, 15.556], [5.607, 1.349, 13.27], [2.918, 7.964, 17.775], [0.218, 4.457, 17.877], [3.485, 2.357, 16.118], [6.774, 10.539, 15.846], [8.276, 7.68, 14.705], [2.847, 6.21, 19.607], [9.917, 0.26, 13.976], [8.125, 6.003, 19.139], [8.704, 0.902, 17.833], [8.104, 9.477, 19.222]]}, "run_times": ["melt and quench of 2 cells with the learned potential PET-MAD, 64 runs (162 atoms): 2,588 to 4,811 s each on 4 vCPUs (AMD EPYC, Intel Xeon).", "r²SCAN relaxation, 127 runs (162 atoms): 123 to 1,212 s each on 16 vCPUs (AMD EPYC, Intel Xeon).", "HSE06 single point, 3 runs (162 atoms): 427 to 565 s each on 16 vCPUs (AMD EPYC)."]}